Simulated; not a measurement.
{"material": "amorphous Al₀.₆Si₀.₄O₁.₇ on monolayer MoS₂", "family": "amorphous insulators on monolayer channels", "design": {"channel": "MoS2", "host": "Al", "guest": "Si", "share": 0.4, "nitrogen": 0}, "what": "one cell of amorphous Al₀.₆Si₀.₄O₁.₇", "formula": "Al26O73Si17", "method": "Quenched from the melt with the learned potential PET-MAD, which also gave the vibrations, and relaxed with its cell in r²SCAN (our DFT code). The gap with vibrations is from one snapshot, so its difference from the gap at rest is noisy. A gap is at Γ. It passes over one filled level for every 20 anions, and up to as many empty ones that are spread over fewer than ten atoms. The optical permittivity is from r²SCAN in VASP.", "check_against_measurements": {"summary": "This method failed its check, against 20 barriers for holes by photoemission on MoS₂ and WS₂ of one or more layers. A change of insulator was 1.31 eV off (root mean square), where 0.5 was allowed and predicting no change gives 1.28. The values were 1.0 eV off, and the worst, one each of TiO₂ and ZnO, 2.5 eV. Three changes of channel on silica were 0.95 eV off, against 0.57. Six conduction edges by internal photoemission were from 0.4 eV too low to 1.4 eV too high. These figures are from before hydrogen was tethered to the anions in the melt. The channel's gap, which the barrier for electrons subtracts, is unchecked, as are the density, the permittivity and the bonds.", "properties": {}}, "caveats": ["By our own rule, a cell is partly crystallised if its cations' strongest Bragg peak is over half a perfect crystal's. Glassy ones have 0.15 to 0.4 of it, and some lie between.", "The hybrid's gaps of these glasses can miss those of real films by about 2 eV either way. Silica's is 9.9 eV against a measured 8.9 (Afanas'ev and Stesmans, 2000)."], "quench_ps": 13.8, "partly_crystallised": false, "density_g_cm3": 2.282, "optical_permittivity_zz": 2.23, "gap_ev": {"r2scan": 4.429, "hse06": 5.529, "dielectric_dependent_pbe0": 8.296, "dielectric_dependent_pbe0_with_vibrations": 8.14}, "cations": {"Al": {"anions_around": 4.154, "median_bond_angstrom": 1.779}, "Si": {"anions_around": 4.0, "median_bond_angstrom": 1.617}}, "largest_force_left_ev_angstrom": 0.062, "structure_from_learned_potential": {"lattice_angstrom": [[11.975, 0.0, 0.0], [0.0, 11.975, 0.0], [0.0, 0.0, 11.975]], "sites_fractional": [["O", 0.3217, 0.9954, 0.29], ["O", 0.0865, 0.9054, 0.5977], ["O", 0.6074, 0.9937, 0.305], ["O", 0.7688, 0.8639, 0.9489], ["Al", 0.313, 0.6711, 0.1324], ["Al", 0.2817, 0.4435, 0.5825], ["Al", 0.7237, 0.6794, 0.1753], ["Al", 0.4811, 0.4907, 0.3876], ["O", 0.3299, 0.6179, 0.273], ["O", 0.1564, 0.4624, 0.2594], ["O", 0.3232, 0.9829, 0.0708], ["Al", 0.5676, 0.1164, 0.357], ["O", 0.6691, 0.0261, 0.5683], ["O", 0.071, 0.5204, 0.9607], ["Al", 0.928, 0.4805, 0.9663], ["Si", 0.0533, 0.0038, 0.0588], ["Al", 0.8485, 0.6609, 0.7763], ["O", 0.2583, 0.4123, 0.9295], ["O", 0.4177, 0.71, 0.0449], ["Al", 0.6897, 0.5469, 0.3833], ["O", 0.9296, 0.7747, 0.7534], ["Al", 0.0921, 0.4883, 0.1186], ["O", 0.8417, 0.7366, 0.1173], ["Al", 0.732, 0.2643, 0.7389], ["O", 0.3414, 0.9766, 0.8563], ["O", 0.5513, 0.8766, 0.1078], ["Al", 0.9933, 0.3121, 0.7987], ["O", 0.4664, 0.1931, 0.2783], ["O", 0.6152, 0.4315, 0.4382], ["O", 0.6534, 0.2121, 0.4205], ["O", 0.3453, 0.5339, 0.6671], ["O", 0.2748, 0.1683, 0.9544], ["O", 0.9374, 0.3441, 0.9234], ["Al", 0.6548, 0.9127, 0.2027], ["O", 0.6368, 0.6795, 0.0472], ["O", 0.5866, 0.4978, 0.9081], ["O", 0.5522, 0.3258, 0.0585], ["O", 0.6959, 0.9058, 0.7447], ["O", 0.0567, 0.2579, 0.5436], ["Al", 0.3924, 0.2866, 0.3739], ["Si", 0.7497, 0.0149, 0.6791], ["Si", 0.6842, 0.8298, 0.8515], ["O", 0.6591, 0.773, 0.2717], ["Si", 0.1607, 0.2201, 0.6517], ["O", 0.7401, 0.4513, 0.0351], ["O", 0.4856, 0.9614, 0.6734], ["O", 0.3796, 0.7654, 0.7288], ["O", 0.9913, 0.6476, 0.516], ["Si", 0.9674, 0.3564, 0.6021], ["O", 0.1726, 0.6843, 0.6422], ["Si", 0.6332, 0.3838, 0.9647], ["Al", 0.9814, 0.243, 0.1509], ["Si", 0.6037, 0.3046, 0.5036], ["O", 0.1885, 0.6798, 0.4143], ["O", 0.0414, 0.4148, 0.6979], ["O", 0.272, 0.9254, 0.4904], ["O", 0.583, 0.8335, 0.5101], ["O", 0.8801, 0.292, 0.69], ["Si", 0.3726, 0.9503, 0.4059], ["Al", 0.4609, 0.3003, 0.1668], ["O", 0.4677, 0.2915, 0.4967], ["Si", 0.8427, 0.862, 0.0647], ["O", 0.1083, 0.0585, 0.4298], ["Al", 0.4213, 0.8876, 0.7786], ["O", 0.9682, 0.9016, 0.0386], ["O", 0.065, 0.2385, 0.2767], ["O", 0.9131, 0.4358, 0.5083], ["O", 0.7366, 0.5431, 0.2416], ["Si", 0.5566, 0.9534, 0.5633], ["O", 0.1589, 0.5024, 0.5042], ["O", 0.2031, 0.0968, 0.6165], ["O", 0.4509, 0.3982, 0.2791], ["Al", 0.9673, 0.8804, 0.67], ["Al", 0.8155, 0.4373, 0.162], ["O", 0.8452, 0.5801, 0.9007], ["O", 0.9949, 0.1218, 0.0761], ["Al", 0.2924, 0.7454, 0.337], ["O", 0.6567, 0.3117, 0.6238], ["O", 0.2545, 0.3086, 0.6238], ["O", 0.5501, 0.8274, 0.8958], ["O", 0.7825, 0.9457, 0.1491], ["Al", 0.1114, 0.1997, 0.4087], ["Al", 0.5636, 0.7674, 0.3858], ["Si", 0.2045, 0.5344, 0.9377], ["Al", 0.2405, 0.2943, 0.0096], ["Al", 0.2931, 0.6543, 0.7251], ["Al", 0.2317, 0.5318, 0.3662], ["O", 0.2185, 0.5754, 0.0762], ["O", 0.4151, 0.8194, 0.3747], ["O", 0.7054, 0.6985, 0.8207], ["Si", 0.2588, 0.9439, 0.1801], ["Al", 0.6956, 0.589, 0.934], ["O", 0.8741, 0.9831, 0.6426], ["O", 0.1294, 0.9772, 0.1722], ["Si", 0.8826, 0.5684, 0.5403], ["O", 0.8583, 0.3053, 0.189], ["O", 0.3475, 0.4709, 0.4436], ["O", 0.2422, 0.6304, 0.8601], ["O", 0.0956, 0.2131, 0.7676], ["O", 0.1394, 0.9984, 0.9539], ["Al", 0.1894, 0.3157, 0.2337], ["Si", 0.5322, 0.7749, 0.0264], ["O", 0.3121, 0.2972, 0.1423], ["O", 0.2621, 0.8041, 0.2019], ["O", 0.8442, 0.5697, 0.6668], ["Si", 0.161, 0.9954, 0.5358], ["O", 0.4724, 0.0249, 0.4622], ["O", 0.6857, 0.307, 0.8698], ["Si", 0.2714, 0.0345, 0.9518], ["Si", 0.1237, 0.6339, 0.5333], ["O", 0.9437, 0.5012, 0.1189], ["O", 0.1112, 0.3324, 0.0959], ["O", 0.7413, 0.1221, 0.7541], ["O", 0.7876, 0.6122, 0.4582], ["O", 0.5543, 0.6188, 0.3816], ["O", 0.2465, 0.2664, 0.3685]]}, "structure_after_r2scan": {"lattice_angstrom": [[11.872, 0.048, 0.203], [0.048, 12.077, 0.22], [0.203, 0.22, 11.921]], "sites_fractional": [["O", 0.313, 0.9854, 0.2954], ["O", 0.1057, 0.9283, 0.6448], ["O", 0.6076, 0.9976, 0.2906], ["O", 0.7751, 0.8605, 0.9362], ["Al", 0.3085, 0.6692, 0.124], ["Al", 0.2819, 0.4567, 0.5853], ["Al", 0.7241, 0.6781, 0.1716], ["Al", 0.4795, 0.4867, 0.3817], ["O", 0.3313, 0.6138, 0.2644], ["O", 0.1531, 0.461, 0.2619], ["O", 0.3252, 0.997, 0.0756], ["Al", 0.569, 0.1132, 0.3526], ["O", 0.6759, 0.0183, 0.5541], ["O", 0.0648, 0.5151, 0.9626], ["Al", 0.9206, 0.4729, 0.9711], ["Si", 0.0534, 0.0044, 0.062], ["Al", 0.8513, 0.6588, 0.7745], ["O", 0.2614, 0.4214, 0.934], ["O", 0.4158, 0.7041, 0.0327], ["Al", 0.688, 0.5435, 0.3834], ["O", 0.932, 0.7725, 0.7542], ["Al", 0.0862, 0.4865, 0.1213], ["O", 0.8432, 0.7363, 0.1103], ["Al", 0.7306, 0.258, 0.7343], ["O", 0.3511, 0.9889, 0.8601], ["O", 0.542, 0.867, 0.1079], ["Al", 0.9903, 0.3088, 0.8042], ["O", 0.4623, 0.1899, 0.2822], ["O", 0.6135, 0.4254, 0.432], ["O", 0.6522, 0.2077, 0.4153], ["O", 0.3436, 0.5544, 0.6561], ["O", 0.2775, 0.1791, 0.9529], ["O", 0.9368, 0.3386, 0.9313], ["Al", 0.6479, 0.9095, 0.1941], ["O", 0.6368, 0.6769, 0.0449], ["O", 0.5911, 0.4919, 0.9104], ["O", 0.5551, 0.3167, 0.0593], ["O", 0.7, 0.9008, 0.7333], ["O", 0.0632, 0.2651, 0.5499], ["Al", 0.3912, 0.2828, 0.3791], ["Si", 0.7522, 0.0117, 0.6667], ["Si", 0.6873, 0.8277, 0.8447], ["O", 0.6576, 0.7705, 0.2681], ["Si", 0.1679, 0.2302, 0.6573], ["O", 0.7449, 0.4372, 0.0367], ["O", 0.4913, 0.9619, 0.6702], ["O", 0.3704, 0.7769, 0.7382], ["O", 0.9882, 0.6525, 0.5079], ["Si", 0.9692, 0.3597, 0.6064], ["O", 0.1669, 0.6986, 0.631], ["Si", 0.6395, 0.3766, 0.9649], ["Al", 0.9807, 0.2384, 0.1625], ["Si", 0.6029, 0.2982, 0.4998], ["O", 0.1878, 0.682, 0.4046], ["O", 0.0367, 0.4164, 0.7035], ["O", 0.2788, 0.9303, 0.5079], ["O", 0.5845, 0.8281, 0.5077], ["O", 0.8801, 0.29, 0.6936], ["Si", 0.372, 0.9447, 0.4096], ["Al", 0.4594, 0.2962, 0.1687], ["O", 0.4659, 0.2857, 0.5], ["Si", 0.8435, 0.861, 0.0539], ["O", 0.1079, 0.0575, 0.4507], ["Al", 0.422, 0.8943, 0.781], ["O", 0.9697, 0.906, 0.031], ["O", 0.0649, 0.233, 0.2859], ["O", 0.9166, 0.4398, 0.5107], ["O", 0.7323, 0.5409, 0.2393], ["Si", 0.561, 0.9481, 0.5574], ["O", 0.1566, 0.5098, 0.5078], ["O", 0.2228, 0.1157, 0.6142], ["O", 0.4514, 0.3936, 0.2782], ["Al", 0.9746, 0.887, 0.6832], ["Al", 0.8102, 0.4292, 0.1686], ["O", 0.8431, 0.575, 0.8998], ["O", 0.9946, 0.1201, 0.0877], ["Al", 0.2991, 0.7409, 0.3273], ["O", 0.6586, 0.3069, 0.6174], ["O", 0.257, 0.3253, 0.6372], ["O", 0.5525, 0.8293, 0.8929], ["O", 0.7749, 0.9427, 0.1328], ["Al", 0.1117, 0.1967, 0.419], ["Al", 0.5631, 0.7611, 0.3873], ["Si", 0.1975, 0.5387, 0.936], ["Al", 0.2419, 0.3005, 0.0124], ["Al", 0.2854, 0.6689, 0.7183], ["Al", 0.2288, 0.5308, 0.3639], ["O", 0.208, 0.5813, 0.0735], ["O", 0.414, 0.8146, 0.3771], ["O", 0.7052, 0.6971, 0.8177], ["Si", 0.258, 0.9426, 0.1806], ["Al", 0.6928, 0.5881, 0.9307], ["O", 0.881, 0.9831, 0.6355], ["O", 0.1253, 0.9664, 0.1746], ["Si", 0.8815, 0.5708, 0.5369], ["O", 0.856, 0.2998, 0.2034], ["O", 0.3448, 0.47, 0.4418], ["O", 0.2259, 0.6345, 0.851], ["O", 0.0959, 0.2128, 0.7718], ["O", 0.1447, 0.0084, 0.9575], ["Al", 0.1872, 0.3148, 0.2388], ["Si", 0.5304, 0.7715, 0.0226], ["O", 0.311, 0.2977, 0.1446], ["O", 0.2701, 0.8031, 0.1934], ["O", 0.8417, 0.5736, 0.6646], ["Si", 0.1732, 0.0058, 0.557], ["O", 0.4761, 0.0174, 0.4563], ["O", 0.6897, 0.3022, 0.8669], ["Si", 0.2765, 0.0465, 0.9539], ["Si", 0.1213, 0.6412, 0.5273], ["O", 0.9368, 0.4964, 0.1234], ["O", 0.1092, 0.3323, 0.1027], ["O", 0.7348, 0.1158, 0.7413], ["O", 0.7854, 0.6087, 0.4534], ["O", 0.5512, 0.6148, 0.3832], ["O", 0.2448, 0.2657, 0.3742]]}, "run_times": ["r²SCAN and HSE06 on the channel in our DFT code, 2 runs (3 to 12 atoms): 8 to 30 s each on 16 vCPUs (AMD EPYC, Intel Xeon).", "melt, quench and vibrations of the glass with PET-MAD, 6 runs (116 atoms): 2,317 to 2,415 s each on 4 vCPUs (AMD EPYC).", "r²SCAN relaxation of the glass in our DFT code, 6 runs (116 atoms): 118 to 211 s each on 16 vCPUs (AMD EPYC, Intel Xeon).", "levels of the glass in our DFT code, once with HSE06 and twice with dielectric-dependent PBE0, 6 runs (116 atoms): 167 to 314 s each on 16 vCPUs (AMD EPYC, Intel Xeon).", "melt and quench of the film with PET-MAD, 16 runs (147 atoms): 955 to 2,383 s each on 4 vCPUs (AMD EPYC, Intel Xeon).", "relaxation of the sheet on the film with PET-MAD and D3, 16 runs (183 atoms): 192 to 834 s each on 4 vCPUs (AMD EPYC, Intel Xeon).", "r²SCAN+rVV10 relaxation of the stack in our DFT code, 16 runs (183 atoms): 45 to 253 s each on 16 vCPUs (AMD EPYC, Intel Xeon)."]}